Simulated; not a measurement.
{"material": "amorphous Be₀.₈Ti₀.₂O₁.₂ on InGaAs₂", "family": "amorphous insulators on silicon, germanium and other cubic channels", "design": {"channel": "InGaAs2", "host": "Be", "guest": "Ti", "share": 0.2, "nitrogen": 0}, "what": "one periodic stack of amorphous Be₀.₈Ti₀.₂O₁.₂ and InGaAs₂(001), with two interfaces", "formula": "Be68Ga24In24Ti17As40O114", "method": "A stack is periodic, with two abrupt interfaces on InGaAs₂(001), and has no native oxide, interlayer, hydrogen or fixed charge. Both of the channel's faces end in Ga and In. The insulator has just enough extra anions to take the electrons of the faces' cut bonds. The channel is an unstrained, ordered cell of eight atoms, and not a random alloy. The insulator was melted and quenched between the faces by the learned potential PET-MAD, with every mass set to 25 u, under restraints that keep the channel whole, its back bonds free of anions, the anions apart and the film unpolarised. Then r²SCAN relaxed it for up to about eight steps at one k-point, with the channel's inner planes held, and lined up the two sides by the potentials at their atoms. The insulator's edges are medians over 6 cells of the glass alone, which PET-MAD quenched and r²SCAN relaxed. They are from PBE0 with 1/ε∞ of exact exchange, in one snapshot of PET-MAD's zero-point and 300 K vibrations. The channel's edges are HSE06's at r²SCAN's lattice, with the valence edge raised as spin–orbit coupling raises r²SCAN's. The code is our DFT code, but for the channel's lattice and spin–orbit shift and the glass's ε∞, which are VASP's.", "check_against_measurements": {"summary": "This method failed its check, against internal photoemission from one group on 12 channels and photoemission from seven groups on silicon. Between channels, a change in the insulator's conduction edge over the channel's valence edge was 0.68 eV off (root mean square), where 0.5 was allowed and predicting no change gives 0.70. A change of insulator was 0.69 eV off for electrons, against 0.64, and 0.87 for holes, against 0.92. Without silica, both were about twice as far off as predicting no change. Against internal photoemission, the conduction edges of insulators other than silica lay 0.5 eV too low on silicon, on average, and 0.5 eV too high on germanium. Barriers for holes were 0.7 eV too high on average, and Al₂O₃'s and HfO₂'s on silicon 0.9 to 2.3 eV too high. Nine of the alloy channels weren't compared, SiGe among them. The channel's gap, which the barrier for electrons subtracts, is unchecked, as are the density, the permittivity and the bonds.", "properties": {}}, "caveats": ["The potential feels no long-range field, and it sets where the ions near the interface end up, and so the interface's dipole. Melting eight pairs again in r²SCAN moved their mean barriers by up to 0.7 eV, and the standard errors leave that out.", "A stack has a gap if r²SCAN gives it over 0.3 eV at its one k-point. The others are averaged in, and the mean is unsound if they are the majority.", "By our own rule, a cell is partly crystallised if its cations' strongest Bragg peak is over half a perfect crystal's. Glassy ones have 0.15 to 0.4 of it, and some lie between.", "The hybrid's gaps of these glasses can miss those of real films by about 2 eV either way. Silica's is 9.9 eV against a measured 8.9 (Afanas'ev and Stesmans, 2000)."], "this_stack": {"electron_barrier_ev": 2.373, "hole_barrier_ev": 3.229, "r2scan_gap_at_one_k_point_ev": 1.531}, "mean_of_all_stacks": {"electron_barrier_ev": 2.353, "hole_barrier_ev": 3.252, "percent_with_a_gap": 100.0}, "partly_crystallised": false, "strongest_bragg_peak_of_the_cations": 0.108, "mean_atom_of_the_channel_faces": {"bonds_to_insulator_anions": 2.312, "bonds_to_insulator_cations": 0.438, "bonds_along_the_face": 0.0, "share_with_under_four_bonds": 0.062}, "largest_force_left_ev_angstrom": 0.095, "quench_ps": 15.0, "structure_from_learned_potential": {"lattice_angstrom": [[11.782, 0.0, 0.0], [0.0, 11.782, 0.0], [0.0, 0.0, 31.107]], "sites_fractional": [["Ga", 0.0404, 0.0254, 0.4562], ["In", 0.2422, 0.2408, 0.4795], ["Ga", 0.9696, 0.4832, 0.4587], ["In", 0.3358, 0.7736, 0.5022], ["Ga", 0.5035, 0.0234, 0.4704], ["In", 0.7357, 0.2638, 0.4771], ["Ga", 0.5246, 0.5095, 0.4662], ["In", 0.7438, 0.7322, 0.4655], ["As", 0.1166, 0.3669, 0.4252], ["As", 0.3821, 0.1377, 0.4241], ["As", 0.1322, 0.8563, 0.4305], ["As", 0.3888, 0.6409, 0.4327], ["As", 0.6214, 0.3738, 0.4198], ["As", 0.8834, 0.1371, 0.4281], ["As", 0.6116, 0.8762, 0.4274], ["As", 0.8878, 0.6321, 0.4158], ["Ga", 0.0005, 0.2491, 0.377], ["In", 0.2493, 0.9974, 0.3802], ["Ga", 0.0118, 0.7627, 0.3764], ["In", 0.2529, 0.5056, 0.3818], ["Ga", 0.4985, 0.2503, 0.3763], ["In", 0.7527, 0.0016, 0.3808], ["Ga", 0.5009, 0.7518, 0.3791], ["In", 0.7526, 0.5011, 0.3746], ["As", 0.1151, 0.125, 0.3314], ["As", 0.385, 0.375, 0.3314], ["As", 0.1151, 0.625, 0.3314], ["As", 0.385, 0.875, 0.3314], ["As", 0.6151, 0.125, 0.3314], ["As", 0.885, 0.375, 0.3314], ["As", 0.6151, 0.625, 0.3314], ["As", 0.885, 0.875, 0.3314], ["Ga", 0.0, 0.0, 0.2841], ["In", 0.25, 0.25, 0.2841], ["Ga", 0.0, 0.5, 0.2841], ["In", 0.25, 0.75, 0.2841], ["Ga", 0.5, 0.0, 0.2841], ["In", 0.75, 0.25, 0.2841], ["Ga", 0.5, 0.5, 0.2841], ["In", 0.75, 0.75, 0.2841], ["As", 0.1151, 0.375, 0.2367], ["As", 0.385, 0.125, 0.2367], ["As", 0.1151, 0.875, 0.2367], ["As", 0.385, 0.625, 0.2367], ["As", 0.6151, 0.375, 0.2367], ["As", 0.885, 0.125, 0.2367], ["As", 0.6151, 0.875, 0.2367], ["As", 0.885, 0.625, 0.2367], ["Ga", 0.0, 0.25, 0.1894], ["In", 0.25, 0.0, 0.1894], ["Ga", 0.0, 0.75, 0.1894], ["In", 0.25, 0.5, 0.1894], ["Ga", 0.5, 0.25, 0.1894], ["In", 0.75, 0.0, 0.1894], ["Ga", 0.5, 0.75, 0.1894], ["In", 0.75, 0.5, 0.1894], ["As", 0.1151, 0.125, 0.142], ["As", 0.385, 0.375, 0.142], ["As", 0.1151, 0.625, 0.142], ["As", 0.385, 0.875, 0.142], ["As", 0.6151, 0.125, 0.142], ["As", 0.885, 0.375, 0.142], ["As", 0.6151, 0.625, 0.142], ["As", 0.885, 0.875, 0.142], ["Ga", 0.9956, 0.0011, 0.0929], ["In", 0.2497, 0.2502, 0.0968], ["Ga", 0.9993, 0.5019, 0.0968], ["In", 0.2535, 0.7467, 0.0933], ["Ga", 0.4993, 0.0008, 0.0958], ["In", 0.7466, 0.2518, 0.0932], ["Ga", 0.505, 0.5018, 0.0916], ["In", 0.7422, 0.756, 0.0938], ["As", 0.1244, 0.3842, 0.0527], ["As", 0.3815, 0.1243, 0.0497], ["As", 0.1161, 0.8748, 0.0475], ["As", 0.3849, 0.6251, 0.0416], ["As", 0.6114, 0.3713, 0.0444], ["As", 0.8762, 0.1238, 0.0426], ["As", 0.6063, 0.8837, 0.0439], ["As", 0.8775, 0.6209, 0.0505], ["Ga", 0.0054, 0.2647, 0.0086], ["In", 0.2628, 0.9933, 0.0017], ["Ga", 0.0184, 0.7209, 0.0083], ["In", 0.2577, 0.4853, 0.9951], ["Ga", 0.4766, 0.2438, 0.9966], ["In", 0.7066, 0.0338, 0.9937], ["Ga", 0.4676, 0.7806, 0.9971], ["In", 0.78, 0.4674, 0.0021], ["O", 0.9662, 0.3702, 0.8104], ["Be", 0.1082, 0.8473, 0.7389], ["O", 0.3715, 0.3867, 0.8889], ["O", 0.2914, 0.6502, 0.5481], ["O", 0.1882, 0.4659, 0.8456], ["Be", 0.9422, 0.8818, 0.6146], ["O", 0.8359, 0.9733, 0.6119], ["Be", 0.5879, 0.6478, 0.5478], ["Be", 0.2357, 0.7245, 0.6933], ["Be", 0.386, 0.3146, 0.9299], ["Be", 0.8853, 0.2193, 0.5603], ["O", 0.399, 0.9667, 0.7321], ["O", 0.0612, 0.9561, 0.7185], ["Be", 0.55, 0.6712, 0.8063], ["Be", 0.6893, 0.2778, 0.576], ["O", 0.9699, 0.4211, 0.8858], ["Be", 0.2624, 0.9229, 0.6398], ["O", 0.4287, 0.6991, 0.6171], ["O", 0.7618, 0.1966, 0.541], ["O", 0.9616, 0.1205, 0.5523], ["O", 0.7881, 0.3106, 0.7097], ["Be", 0.5523, 0.7361, 0.7394], ["O", 0.8047, 0.9901, 0.8579], ["Be", 0.6885, 0.5349, 0.7649], ["O", 0.3184, 0.6121, 0.8971], ["O", 0.7192, 0.5108, 0.9427], ["O", 0.6056, 0.2759, 0.7596], ["O", 0.9373, 0.8141, 0.8831], ["Be", 0.6935, 0.3686, 0.7416], ["Be", 0.2454, 0.7226, 0.8799], ["O", 0.866, 0.7315, 0.7289], ["O", 0.1628, 0.4209, 0.6981], ["O", 0.9481, 0.149, 0.7247], ["O", 0.3911, 0.952, 0.504], ["Be", 0.3305, 0.0787, 0.734], ["O", 0.7897, 0.1686, 0.7848], ["Be", 0.4311, 0.8378, 0.8443], ["Be", 0.5676, 0.1898, 0.9292], ["Be", 0.0849, 0.8305, 0.5521], ["Be", 0.8891, 0.7333, 0.9243], ["O", 0.6248, 0.8854, 0.589], ["O", 0.3371, 0.9284, 0.5941], ["Be", 0.377, 0.2918, 0.7274], ["Be", 0.8667, 0.8541, 0.5327], ["O", 0.2203, 0.0387, 0.6565], ["O", 0.619, 0.1784, 0.9773], ["O", 0.5556, 0.3933, 0.8276], ["Ti", 0.0376, 0.8749, 0.9191], ["Be", 0.1146, 0.3361, 0.6646], ["O", 0.9529, 0.4718, 0.7305], ["O", 0.0214, 0.026, 0.9101], ["Be", 0.8853, 0.3492, 0.6244], ["O", 0.4689, 0.3912, 0.499], ["Be", 0.289, 0.2124, 0.792], ["O", 0.646, 0.5977, 0.498], ["Ti", 0.8157, 0.6096, 0.6225], ["O", 0.557, 0.2618, 0.5802], ["O", 0.6687, 0.636, 0.7925], ["O", 0.1643, 0.2461, 0.8007], ["Be", 0.7227, 0.0686, 0.5226], ["Be", 0.0871, 0.4641, 0.7349], ["Be", 0.7414, 0.6084, 0.9097], ["O", 0.0427, 0.5333, 0.5075], ["O", 0.9359, 0.2034, 0.8586], ["O", 0.1051, 0.1814, 0.9756], ["Be", 0.0794, 0.9879, 0.6705], ["Ti", 0.2782, 0.0067, 0.5454], ["O", 0.5193, 0.6727, 0.6971], ["Be", 0.1339, 0.1193, 0.6269], ["Be", 0.717, 0.0268, 0.8946], ["Be", 0.291, 0.8778, 0.925], ["Be", 0.8944, 0.4547, 0.7824], ["O", 0.1226, 0.5553, 0.7687], ["O", 0.785, 0.5791, 0.8638], ["Be", 0.9761, 0.028, 0.7451], ["Ti", 0.4764, 0.8444, 0.6029], ["Ti", 0.688, 0.2211, 0.6681], ["O", 0.0744, 0.7041, 0.5563], ["O", 0.5019, 0.5499, 0.5609], ["O", 0.3478, 0.8557, 0.9725], ["O", 0.6583, 0.1426, 0.8938], ["O", 0.4358, 0.1943, 0.9381], ["Be", 0.7868, 0.6555, 0.8202], ["Ti", 0.097, 0.3395, 0.8438], ["O", 0.3579, 0.8204, 0.8848], ["O", 0.0619, 0.88, 0.6385], ["Be", 0.8924, 0.4016, 0.6924], ["Be", 0.4781, 0.6267, 0.6524], ["O", 0.505, 0.902, 0.6561], ["O", 0.1907, 0.884, 0.53], ["Be", 0.6818, 0.2678, 0.8853], ["O", 0.4236, 0.9173, 0.8073], ["O", 0.4622, 0.6744, 0.7699], ["O", 0.9694, 0.8898, 0.5623], ["O", 0.55, 0.2851, 0.6648], ["O", 0.1371, 0.2923, 0.5395], ["Be", 0.4084, 0.8942, 0.6903], ["O", 0.6275, 0.0986, 0.491], ["Be", 0.6217, 0.5677, 0.685], ["O", 0.7244, 0.648, 0.6674], ["O", 0.3335, 0.1834, 0.7062], ["O", 0.733, 0.1019, 0.7061], ["Be", 0.4157, 0.6328, 0.7274], ["O", 0.1709, 0.0967, 0.5777], ["Be", 0.2947, 0.157, 0.6601], ["O", 0.3885, 0.4052, 0.7029], ["Be", 0.8001, 0.7545, 0.685], ["Ti", 0.2825, 0.2452, 0.583], ["O", 0.8149, 0.7874, 0.8151], ["O", 0.868, 0.733, 0.5146], ["Be", 0.5137, 0.1963, 0.6213], ["Be", 0.9701, 0.6448, 0.5354], ["O", 0.6202, 0.1023, 0.6326], ["Be", 0.1685, 0.5716, 0.8159], ["O", 0.2422, 0.0116, 0.9337], ["Be", 0.0278, 0.7736, 0.6636], ["Ti", 0.9822, 0.6436, 0.7527], ["O", 0.8032, 0.9679, 0.5265], ["O", 0.18, 0.4547, 0.932], ["Be", 0.4962, 0.4086, 0.8737], ["O", 0.536, 0.5109, 0.6499], ["Be", 0.4115, 0.6476, 0.5694], ["O", 0.9012, 0.5892, 0.7964], ["O", 0.1866, 0.6927, 0.8348], ["Ti", 0.0482, 0.4271, 0.554], ["O", 0.9047, 0.7416, 0.6413], ["Be", 0.5101, 0.3213, 0.79], ["Be", 0.9007, 0.5349, 0.88], ["O", 0.7068, 0.6287, 0.5766], ["Be", 0.8821, 0.8201, 0.7736], ["O", 0.737, 0.8777, 0.6825], ["Be", 0.4946, 0.4055, 0.6734], ["Be", 0.8966, 0.0093, 0.5643], ["O", 0.9559, 0.8038, 0.9629], ["Be", 0.0859, 0.1504, 0.5417], ["O", 0.6844, 0.4018, 0.5514], ["O", 0.6914, 0.9454, 0.9339], ["O", 0.6056, 0.0447, 0.7722], ["O", 0.5872, 0.3356, 0.9099], ["Be", 0.3177, 0.9332, 0.7771], ["O", 0.0209, 0.0952, 0.6486], ["O", 0.7567, 0.7315, 0.9245], ["O", 0.7577, 0.4308, 0.7828], ["Be", 0.2717, 0.4772, 0.8908], ["O", 0.5432, 0.7525, 0.9441], ["O", 0.7611, 0.336, 0.858], ["Be", 0.6906, 0.3985, 0.8252], ["Ti", 0.4937, 0.3972, 0.5561], ["Ti", 0.4637, 0.6739, 0.8991], ["O", 0.2973, 0.8318, 0.674], ["O", 0.855, 0.9489, 0.7591], ["O", 0.1021, 0.7303, 0.7013], ["O", 0.1873, 0.2491, 0.6371], ["O", 0.0219, 0.0569, 0.7958], ["Be", 0.1362, 0.118, 0.7908], ["O", 0.7686, 0.2718, 0.621], ["O", 0.5388, 0.5382, 0.8963], ["Ti", 0.7128, 0.9616, 0.7362], ["Ti", 0.689, 0.9592, 0.6332], ["Be", 0.8297, 0.1913, 0.7356], ["O", 0.1527, 0.2398, 0.8857], ["Ti", 0.0313, 0.4907, 0.9432], ["O", 0.2188, 0.8486, 0.7694], ["Be", 0.8913, 0.3313, 0.8549], ["Be", 0.1728, 0.6202, 0.5635], ["O", 0.9343, 0.3333, 0.5774], ["O", 0.3825, 0.3676, 0.9768], ["O", 0.3035, 0.6117, 0.703], ["Ti", 0.1351, 0.1254, 0.9236], ["O", 0.3885, 0.2836, 0.7778], ["O", 0.3505, 0.3788, 0.5786], ["O", 0.1357, 0.5051, 0.5871], ["Ti", 0.7662, 0.5172, 0.5341], ["Ti", 0.8875, 0.0982, 0.8244], ["O", 0.0259, 0.7846, 0.7785], ["O", 0.2638, 0.0792, 0.7783], ["O", 0.3819, 0.1708, 0.6207], ["O", 0.8389, 0.4285, 0.4881], ["O", 0.8556, 0.4715, 0.6461], ["O", 0.491, 0.7496, 0.5435], ["Be", 0.1494, 0.778, 0.8011], ["Be", 0.6649, 0.8153, 0.9349], ["Be", 0.6572, 0.1626, 0.7746], ["O", 0.0893, 0.5954, 0.9845], ["O", 0.9395, 0.389, 0.977], ["Be", 0.9778, 0.1817, 0.6793], ["Be", 0.6169, 0.4566, 0.9228], ["O", 0.5186, 0.7338, 0.8482], ["O", 0.3337, 0.1656, 0.5329], ["O", 0.9428, 0.6072, 0.9192], ["O", 0.9011, 0.5519, 0.5653], ["O", 0.5963, 0.8534, 0.7486], ["Be", 0.5104, 0.9479, 0.7702], ["O", 0.9794, 0.3134, 0.6651], ["Be", 0.2815, 0.4809, 0.7], ["O", 0.1719, 0.8033, 0.9132], ["O", 0.6421, 0.4866, 0.7232], ["O", 0.1318, 0.0985, 0.4949], ["Be", 0.843, 0.8618, 0.8527]]}, "structure_after_r2scan": {"lattice_angstrom": [[11.782, 0.0, 0.0], [0.0, 11.782, 0.0], [0.0, 0.0, 31.107]], "sites_fractional": [["Ga", 0.0416, 0.0209, 0.4575], ["In", 0.2447, 0.2352, 0.4807], ["Ga", 0.9698, 0.4793, 0.4597], ["In", 0.3414, 0.7669, 0.5043], ["Ga", 0.5056, 0.0176, 0.472], ["In", 0.7368, 0.2578, 0.4775], ["Ga", 0.525, 0.5043, 0.4674], ["In", 0.7448, 0.7253, 0.467], ["As", 0.1175, 0.3628, 0.4267], ["As", 0.3842, 0.1338, 0.4254], ["As", 0.1316, 0.8534, 0.4303], ["As", 0.3901, 0.6382, 0.4339], ["As", 0.6221, 0.3701, 0.4207], ["As", 0.8856, 0.1347, 0.4288], ["As", 0.6136, 0.8715, 0.4286], ["As", 0.8894, 0.6293, 0.4165], ["Ga", 0.0005, 0.2487, 0.3773], ["In", 0.2488, 0.9966, 0.3806], ["Ga", 0.0109, 0.762, 0.3763], ["In", 0.2518, 0.5044, 0.3829], ["Ga", 0.4976, 0.2491, 0.3769], ["In", 0.7521, 0.0003, 0.3814], ["Ga", 0.5008, 0.7502, 0.3797], ["In", 0.7515, 0.5001, 0.3752], ["As", 0.1151, 0.125, 0.3314], ["As", 0.385, 0.375, 0.3314], ["As", 0.1151, 0.625, 0.3314], ["As", 0.385, 0.875, 0.3314], ["As", 0.6151, 0.125, 0.3314], ["As", 0.885, 0.375, 0.3314], ["As", 0.6151, 0.625, 0.3314], ["As", 0.885, 0.875, 0.3314], ["Ga", 0.0, 0.0, 0.2841], ["In", 0.25, 0.25, 0.2841], ["Ga", 0.0, 0.5, 0.2841], ["In", 0.25, 0.75, 0.2841], ["Ga", 0.5, 0.0, 0.2841], ["In", 0.75, 0.25, 0.2841], ["Ga", 0.5, 0.5, 0.2841], ["In", 0.75, 0.75, 0.2841], ["As", 0.1151, 0.375, 0.2367], ["As", 0.385, 0.125, 0.2367], ["As", 0.1151, 0.875, 0.2367], ["As", 0.385, 0.625, 0.2367], ["As", 0.6151, 0.375, 0.2367], ["As", 0.885, 0.125, 0.2367], ["As", 0.6151, 0.875, 0.2367], ["As", 0.885, 0.625, 0.2367], ["Ga", 0.0, 0.25, 0.1894], ["In", 0.25, 0.0, 0.1894], ["Ga", 0.0, 0.75, 0.1894], ["In", 0.25, 0.5, 0.1894], ["Ga", 0.5, 0.25, 0.1894], ["In", 0.75, 0.0, 0.1894], ["Ga", 0.5, 0.75, 0.1894], ["In", 0.75, 0.5, 0.1894], ["As", 0.1151, 0.125, 0.142], ["As", 0.385, 0.375, 0.142], ["As", 0.1151, 0.625, 0.142], ["As", 0.385, 0.875, 0.142], ["As", 0.6151, 0.125, 0.142], ["As", 0.885, 0.375, 0.142], ["As", 0.6151, 0.625, 0.142], ["As", 0.885, 0.875, 0.142], ["Ga", 0.9964, 0.0004, 0.0932], ["In", 0.2506, 0.2488, 0.0972], ["Ga", 0.9995, 0.5015, 0.0971], ["In", 0.2537, 0.7469, 0.0935], ["Ga", 0.5001, 0.9994, 0.0958], ["In", 0.7484, 0.2495, 0.0934], ["Ga", 0.5054, 0.5012, 0.0923], ["In", 0.7432, 0.7549, 0.094], ["As", 0.1261, 0.3843, 0.054], ["As", 0.3816, 0.122, 0.0506], ["As", 0.1155, 0.8742, 0.0478], ["As", 0.3857, 0.6235, 0.0425], ["As", 0.6112, 0.3703, 0.0455], ["As", 0.8777, 0.1208, 0.0428], ["As", 0.6068, 0.8807, 0.0445], ["As", 0.8775, 0.6194, 0.0511], ["Ga", 0.0076, 0.2631, 0.0108], ["In", 0.2621, 0.9925, 0.0024], ["Ga", 0.0203, 0.7174, 0.0095], ["In", 0.2582, 0.4841, 0.9961], ["Ga", 0.4764, 0.2419, 0.9984], ["In", 0.7069, 0.0309, 0.9946], ["Ga", 0.4672, 0.7782, 0.9979], ["In", 0.7804, 0.4652, 0.0035], ["O", 0.9607, 0.3652, 0.8129], ["Be", 0.1015, 0.8399, 0.7415], ["O", 0.3692, 0.381, 0.8907], ["O", 0.2928, 0.6426, 0.5499], ["O", 0.1865, 0.4611, 0.8474], ["Be", 0.9487, 0.8718, 0.6148], ["O", 0.8421, 0.9644, 0.613], ["Be", 0.5878, 0.6411, 0.5494], ["Be", 0.229, 0.7115, 0.6958], ["Be", 0.3852, 0.3103, 0.9318], ["Be", 0.8869, 0.2138, 0.561], ["O", 0.3883, 0.9581, 0.7338], ["O", 0.0525, 0.9464, 0.7198], ["Be", 0.5476, 0.6669, 0.8076], ["Be", 0.6892, 0.271, 0.5766], ["O", 0.9684, 0.4165, 0.8883], ["Be", 0.2298, 0.9027, 0.6413], ["O", 0.4253, 0.6919, 0.6193], ["O", 0.7637, 0.1907, 0.5424], ["O", 0.9636, 0.1149, 0.554], ["O", 0.7861, 0.3052, 0.7106], ["Be", 0.5452, 0.733, 0.7397], ["O", 0.8004, 0.985, 0.8593], ["Be", 0.6878, 0.5298, 0.7669], ["O", 0.3163, 0.6063, 0.8992], ["O", 0.7148, 0.5097, 0.945], ["O", 0.5998, 0.273, 0.7594], ["O", 0.9375, 0.8129, 0.8852], ["Be", 0.6915, 0.3642, 0.7423], ["Be", 0.2421, 0.7161, 0.8821], ["O", 0.8607, 0.7276, 0.7306], ["O", 0.1614, 0.413, 0.6999], ["O", 0.9446, 0.143, 0.7261], ["O", 0.3962, 0.9467, 0.5073], ["Be", 0.3224, 0.0718, 0.7355], ["O", 0.7829, 0.1654, 0.7858], ["Be", 0.4275, 0.833, 0.846], ["Be", 0.5652, 0.184, 0.9314], ["Be", 0.0884, 0.8217, 0.5514], ["Be", 0.8903, 0.7317, 0.926], ["O", 0.6208, 0.8799, 0.5926], ["O", 0.3259, 0.9148, 0.5955], ["Be", 0.3763, 0.2839, 0.7277], ["Be", 0.871, 0.8483, 0.5332], ["O", 0.2164, 0.0294, 0.659], ["O", 0.6169, 0.1736, 0.9794], ["O", 0.552, 0.3843, 0.8291], ["Ti", 0.0385, 0.8736, 0.9215], ["Be", 0.1141, 0.3283, 0.6658], ["O", 0.9506, 0.4652, 0.7318], ["O", 0.0116, 0.0255, 0.9161], ["Be", 0.8846, 0.3447, 0.625], ["O", 0.4666, 0.3867, 0.5003], ["Be", 0.2818, 0.2094, 0.7922], ["O", 0.646, 0.5923, 0.5001], ["Ti", 0.8179, 0.6058, 0.6227], ["O", 0.5574, 0.2537, 0.581], ["O", 0.6661, 0.6275, 0.7959], ["O", 0.1578, 0.2432, 0.8022], ["Be", 0.7269, 0.0632, 0.5228], ["Be", 0.0852, 0.4587, 0.7363], ["Be", 0.7413, 0.6065, 0.9121], ["O", 0.0427, 0.5276, 0.5092], ["O", 0.9267, 0.1973, 0.8609], ["O", 0.109, 0.1787, 0.9786], ["Be", 0.0801, 0.9854, 0.6734], ["Ti", 0.2783, 0.9971, 0.5465], ["O", 0.5179, 0.6657, 0.6982], ["Be", 0.1324, 0.1122, 0.6282], ["Be", 0.7134, 0.0223, 0.8959], ["Be", 0.2872, 0.8701, 0.9267], ["Be", 0.8908, 0.4476, 0.7838], ["O", 0.1176, 0.5497, 0.7707], ["O", 0.7859, 0.5768, 0.8667], ["Be", 0.9695, 0.0213, 0.7468], ["Ti", 0.4691, 0.8399, 0.6061], ["Ti", 0.6871, 0.2158, 0.6686], ["O", 0.0759, 0.6964, 0.5584], ["O", 0.5029, 0.5427, 0.5634], ["O", 0.3473, 0.8543, 0.9741], ["O", 0.6554, 0.1388, 0.8959], ["O", 0.4333, 0.1893, 0.9403], ["Be", 0.7843, 0.6497, 0.8227], ["Ti", 0.093, 0.3365, 0.8459], ["O", 0.3546, 0.8149, 0.8865], ["O", 0.0784, 0.8713, 0.639], ["Be", 0.8912, 0.3954, 0.6934], ["Be", 0.479, 0.6196, 0.6534], ["O", 0.4903, 0.8959, 0.6588], ["O", 0.1923, 0.875, 0.5289], ["Be", 0.6779, 0.2643, 0.8874], ["O", 0.4183, 0.9127, 0.809], ["O", 0.4596, 0.6681, 0.771], ["O", 0.9746, 0.8833, 0.5631], ["O", 0.5487, 0.2783, 0.6652], ["O", 0.1377, 0.2849, 0.5408], ["Be", 0.3895, 0.8893, 0.6907], ["O", 0.6308, 0.0934, 0.4919], ["Be", 0.624, 0.5629, 0.6858], ["O", 0.726, 0.6449, 0.6677], ["O", 0.332, 0.1752, 0.7073], ["O", 0.7304, 0.098, 0.7081], ["Be", 0.4143, 0.6239, 0.7286], ["O", 0.1707, 0.0886, 0.5794], ["Be", 0.295, 0.1446, 0.6612], ["O", 0.3886, 0.3976, 0.7032], ["Be", 0.7986, 0.7513, 0.6862], ["Ti", 0.2838, 0.2354, 0.5846], ["O", 0.812, 0.7817, 0.8177], ["O", 0.8711, 0.7271, 0.516], ["Be", 0.5139, 0.188, 0.6219], ["Be", 0.9718, 0.6378, 0.5367], ["O", 0.6218, 0.0955, 0.6339], ["Be", 0.1655, 0.5661, 0.8175], ["O", 0.2329, 0.0031, 0.9344], ["Be", 0.0312, 0.7673, 0.6646], ["Ti", 0.9765, 0.6365, 0.7535], ["O", 0.8065, 0.9618, 0.5281], ["O", 0.1793, 0.4499, 0.9336], ["Be", 0.4935, 0.4026, 0.8752], ["O", 0.5385, 0.5045, 0.6512], ["Be", 0.4125, 0.6411, 0.5713], ["O", 0.8954, 0.5829, 0.7972], ["O", 0.1819, 0.6865, 0.8372], ["Ti", 0.0501, 0.4196, 0.5546], ["O", 0.9086, 0.7432, 0.6423], ["Be", 0.5049, 0.3164, 0.7907], ["Be", 0.8995, 0.5305, 0.8831], ["O", 0.7076, 0.6235, 0.5783], ["Be", 0.8756, 0.8137, 0.7753], ["O", 0.7328, 0.8729, 0.6837], ["Be", 0.4944, 0.3988, 0.6736], ["Be", 0.9001, 0.0027, 0.5651], ["O", 0.9569, 0.8013, 0.9646], ["Be", 0.0883, 0.1437, 0.5427], ["O", 0.6836, 0.3956, 0.5525], ["O", 0.6876, 0.9419, 0.9351], ["O", 0.5978, 0.0412, 0.7722], ["O", 0.5842, 0.3319, 0.9124], ["Be", 0.3125, 0.9245, 0.7784], ["O", 0.0189, 0.0878, 0.6504], ["O", 0.7575, 0.7295, 0.9271], ["O", 0.7542, 0.4229, 0.7845], ["Be", 0.27, 0.4714, 0.8923], ["O", 0.5422, 0.747, 0.9451], ["O", 0.7573, 0.3343, 0.8608], ["Be", 0.6864, 0.3903, 0.8264], ["Ti", 0.4942, 0.3902, 0.5571], ["Ti", 0.4611, 0.669, 0.9001], ["O", 0.2834, 0.8198, 0.6763], ["O", 0.848, 0.9432, 0.761], ["O", 0.0952, 0.7189, 0.7036], ["O", 0.1865, 0.2403, 0.6386], ["O", 0.0155, 0.0524, 0.7974], ["Be", 0.1292, 0.1151, 0.7925], ["O", 0.7681, 0.2676, 0.622], ["O", 0.5357, 0.5332, 0.8972], ["Ti", 0.7062, 0.9564, 0.7373], ["Ti", 0.6947, 0.9544, 0.6334], ["Be", 0.8256, 0.1852, 0.7366], ["O", 0.145, 0.2353, 0.8874], ["Ti", 0.0312, 0.4871, 0.9453], ["O", 0.2114, 0.8427, 0.7721], ["Be", 0.8872, 0.3267, 0.8568], ["Be", 0.1746, 0.6124, 0.5651], ["O", 0.9345, 0.3278, 0.5784], ["O", 0.3831, 0.3654, 0.9785], ["O", 0.3002, 0.6019, 0.7059], ["Ti", 0.1295, 0.1217, 0.926], ["O", 0.383, 0.2794, 0.7785], ["O", 0.3521, 0.369, 0.5805], ["O", 0.1365, 0.4968, 0.5884], ["Ti", 0.7665, 0.5103, 0.5352], ["Ti", 0.8799, 0.0947, 0.8255], ["O", 0.02, 0.7772, 0.7807], ["O", 0.2556, 0.0763, 0.7794], ["O", 0.3826, 0.1591, 0.6222], ["O", 0.8396, 0.4243, 0.49], ["O", 0.8562, 0.4673, 0.6472], ["O", 0.4918, 0.7422, 0.5461], ["Be", 0.1428, 0.7712, 0.8036], ["Be", 0.6635, 0.8119, 0.9365], ["Be", 0.6514, 0.1589, 0.7735], ["O", 0.0916, 0.5918, 0.9864], ["O", 0.9394, 0.3867, 0.9795], ["Be", 0.975, 0.1755, 0.6806], ["Be", 0.6144, 0.4536, 0.9244], ["O", 0.5158, 0.7304, 0.8493], ["O", 0.3337, 0.1577, 0.5347], ["O", 0.942, 0.6038, 0.9222], ["O", 0.901, 0.5472, 0.5671], ["O", 0.5913, 0.8479, 0.7507], ["Be", 0.5043, 0.9426, 0.7713], ["O", 0.9784, 0.3069, 0.6663], ["Be", 0.2803, 0.4716, 0.7013], ["O", 0.1703, 0.7946, 0.9163], ["O", 0.6449, 0.4842, 0.7245], ["O", 0.1338, 0.093, 0.4962], ["Be", 0.8412, 0.8575, 0.8548]]}, "definitions": "The barrier for holes is the channel's valence edge less the insulator's, and that for electrons is the insulator's conduction edge less the channel's. By our own rule, the glass's valence edge passes over one filled level for every 20 anions, which in oxides usually puts it 0.2 to 0.7 eV under the highest, and with nitrogen can put it further. Its conduction edge passes over up to as many empty levels that are spread over fewer than ten atoms.", "run_times": ["r²SCAN and HSE06 on the channel's crystal in our DFT code (8 atoms): 279 s on 16 vCPUs (AMD EPYC).", "melt, quench and vibrations of the glass with PET-MAD, 6 runs (132 atoms): 2,782 to 10,249 s each on 4 vCPUs (AMD EPYC).", "r²SCAN relaxation of the glass in our DFT code, 6 runs (132 atoms): 163 to 365 s each on 16 vCPUs (AMD EPYC, Intel Xeon).", "levels of the glass in our DFT code, once with HSE06 and twice with dielectric-dependent PBE0, 6 runs (132 atoms): 193 to 381 s each on 16 vCPUs (AMD EPYC).", "melt and quench of the insulator on the channel with PET-MAD, 10 runs (287 atoms): 1,102 to 2,551 s each on 16 vCPUs (AMD EPYC, Intel Xeon).", "r²SCAN relaxation of the stack in our DFT code, 10 runs (287 atoms): 243 to 424 s each on 16 vCPUs (AMD EPYC, Intel Xeon)."]}